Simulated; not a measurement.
{"formula": "Sr4PbPt4O11", "space_group": "P-1", "property": "band gap under pressure", "method": {"name": "r²SCAN, from cells of slightly less and more volume with the shape and atoms relaxed, at 0 K", "program": "dft", "known_error": "In our tests of r²SCAN on nine mostly stiff crystals without moments, the gap's dE/d ln V was on average 1.0 eV from the measured one and its dE/dP 7 meV per GPa, though a soft crystal's error per GPa can be many times that."}, "notes": ["The slopes leave out spin–orbit coupling, which can change them."], "caution": "The crystal's structure or ground state is in some doubt; see the notes after the results.", "values": {"gap_slope_with_pressure_meV_per_GPa": -11.2, "gap_slope_with_log_volume_eV": 1.05, "least_direct_gap_slope_with_log_volume_eV": 1.15, "hydrostatic_bulk_modulus_GPa": 94.5}, "structure": {"cell": {"a": 5.691, "b": 9.992, "c": 10.098, "alpha": 89.53, "beta": 89.72, "gamma": 89.87}, "sites": [["Sr", "2i", 0.2494, 0.0338, 0.1268], ["Sr", "2i", 0.2504, 0.3753, 0.0473], ["Sr", "2i", 0.2512, 0.1151, 0.4835], ["Sr", "2i", 0.2511, 0.4659, 0.3944], ["Pb", "2i", 0.2161, 0.7548, 0.7285], ["Pt", "2i", 0.2486, 0.7932, 0.3539], ["Pt", "2i", 0.2499, 0.7022, 0.1071], ["Pt", "2i", 0.251, 0.128, 0.8163], ["Pt", "2i", 0.2505, 0.3766, 0.7228], ["O", "2i", 0, 0.9312, 0.3098], ["O", "2i", 0.001, 0.167, 0.9551], ["O", "2i", 0.0055, 0.5614, 0.1495], ["O", "2i", 0.0122, 0.3298, 0.5854], ["O", "2i", 0.1748, 0.2478, 0.2649], ["O", "2i", 0.2465, 0.8668, 0.5356], ["O", "2i", 0.2513, 0.5548, 0.6338], ["O", "2i", 0.488, 0.3281, 0.584], ["O", "2i", 0.4917, 0.5602, 0.1523], ["O", "2i", 0.4952, 0.9325, 0.31], ["O", "2i", 0.4971, 0.168, 0.9556]], "relaxed_in": "r²SCAN", "starting_structure": "a calculated one from the Materials Project"}, "ground_state": {"method": "r²SCAN", "program": "dft", "energy_above_hull_meV_per_atom": 0, "band_gap_eV": 0.76, "band_gap_with_spin_orbit_eV": 0.68, "magnetic_order": "none"}, "notes_on_the_results": {"notes": ["With 2% less and more volume (steps of 0.02 in ln V), and the shape and atoms relaxed, the pressure changes by +2.00 and −1.78 GPa, which is a bulk modulus of 94.5 GPa. Each 1% of volume changes a by 0.22%, b by 0.39% and c by 0.40%, and the angles too.", "The r²SCAN gap changes by −22 meV when squeezed and by +20 meV when stretched, so dE/d ln V is 1.05 eV and dE/dP is −11.2 meV per GPa.", "The least direct gap changes by −23 meV when squeezed and by +23 meV when stretched, so its dE/d ln V is 1.15 eV and its dE/dP is −12.2 meV per GPa.", "The remaining notes are on the crystal's structure and ground state.", "The ground state's band edges weren't searched for again with spin–orbit coupling, so its gap with that may be too wide.", "In our tests on compounds of Rh, Ir, Pd, Pt or Au with oxygen or a halogen, so narrow a gap in r²SCAN was typically 45 to 65% narrower than HSE06's, which may itself be too wide."]}, "run_times": {"this_property": ["r²SCAN relaxation in a fixed cell, 9 runs (40 atoms, 64 k-points): from 80 s (3 steps) to 2.8 min (5 steps) on 16 vCPUs (Intel Xeon), summing to 18 min.", "r²SCAN single point with band energies, 3 runs (40 atoms, 48 k-points): from 37 s (bands at 22 k-points) to 46 s (bands at 21 k-points) on 16 vCPUs (Intel Xeon), summing to 2.1 min.", "Together these used 5.3 vCPU-hours."]}}